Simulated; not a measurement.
{"formula": "MnGeO3", "space_group": "Pbca", "property": "relaxed structure and ground state", "method": {"name": "r²SCAN+D4", "program": "dft", "in_general": "The crystal is relaxed with density functional theory in a plane-wave PAW code, using r²SCAN+D4, with spin. That is r²SCAN, a meta-GGA functional, with the D4 correction for dispersion forces. DFT starts from a learned potential's guess (PET-MAD or PET-OMat) where that lies near the starting structure, and from the starting structure too where the guess goes far. A few collinear magnetic orders are tried wherever a moment survives, and the relaxation keeps the starting symmetry unless such an order lowers it. All this is at 0 K, for perfectly ordered crystals, without zero-point energy, spin–orbit coupling or a Hubbard U. D4 adds an attraction between pairs of atoms, whose strength goes by their elements, their numbers of neighbours and their estimated charges, and a term for triples. For many elements the pairs' strength can change abruptly with the number of neighbours, which put steps of up to 40 meV per atom in the energies of their measured crystals as we scaled the cells. Such steps turned up with Be, Na, Mg, K, Ca, Cr, Mn, Fe, Co, Ni, Rb, Sr, Tc, Ru, Pd, In, Sn, Cs, Ba, Eu, Re, Os, Tl and Pb, though seldom with some of them. Smaller ones, of up to about 7 meV per atom, also turned up with some of the other elements, most often Mo and W."}, "notes": ["The dispersion term of r²SCAN+D4 can change abruptly with an atom's number of neighbours. As we scaled measured crystals' cells, this put steps of up to 36 meV per atom in the energies of some with Mn. We didn't check this crystal or its elements' references for such a step. One could make its cell and energy wrong."], "values": {"volume_Å3_per_atom": 12.08, "density_g_per_cm3": 4.83, "formation_energy_eV_per_atom": -1.935, "band_gap_eV": 1.15, "least_direct_gap_eV": 1.19, "magnetic_order": "antiferromagnetic", "net_spin_moment_μB_per_formula_unit": 0.0, "largest_atomic_spin_moment_μB": 4.14}, "structure": {"cell": {"a": 5.452, "b": 19.258, "c": 9.207}, "sites": [["Mn", "8c", 0.1404, 0.1234, 0.1536], ["Mn", "8c", 0.1506, 0.1224, 0.5155], ["Ge", "8c", 0.0353, 0.7293, 0.6568], ["Ge", "8c", 0.2014, 0.0277, 0.8372], ["O", "8c", 0.0232, 0.6806, 0.1606], ["O", "8c", 0.0444, 0.6903, 0.4884], ["O", "8c", 0.1122, 0.5553, 0.6854], ["O", "8c", 0.1759, 0.5689, 0.9858], ["O", "8c", 0.1823, 0.1934, 0.7228], ["O", "8c", 0.1959, 0.5628, 0.3391]], "relaxed_in": "r²SCAN+D4", "starting_structure": "a calculated one from the Materials Project", "before_relaxation": {"space_group": "Pbca", "cell": {"a": 5.474, "b": 19.251, "c": 9.21}, "sites": [["Mn", "8c", 0.1404, 0.1235, 0.1537], ["Mn", "8c", 0.1486, 0.1225, 0.5171], ["Ge", "8c", 0.0368, 0.7293, 0.6567], ["Ge", "8c", 0.1989, 0.0273, 0.8374], ["O", "8c", 0.0247, 0.6803, 0.16], ["O", "8c", 0.0458, 0.6894, 0.4887], ["O", "8c", 0.1146, 0.555, 0.6852], ["O", "8c", 0.1773, 0.5692, 0.9854], ["O", "8c", 0.1793, 0.1936, 0.7212], ["O", "8c", 0.1948, 0.5635, 0.3398]]}}, "notes_on_the_results": {"notes": ["Relaxed MnGeO₃: space group Pbca, 80 atoms in the primitive cell, 12.08 Å³ per atom, 4.83 g/cm³", "Neighbours: Mn1 has 6 O at 2.09 to 2.25 Å [MnO₆ octahedron, angles 80 to 99°]. Mn2 has 6 O at 2.06 to 2.41 Å [MnO₆ octahedron, uneven bonds, angles 71 to 111°]. Ge1 and Ge2 have 4 O at 1.72 to 1.81 Å [GeO₄ tetrahedron, angles 96 to 117°]. O1 and O6 have 1 Ge at 1.74 Å and 3 Mn at 2.14 to 2.25 Å. O2 and O4 have 1 Ge at 1.72 Å and 2 Mn at 2.06 to 2.13 Å. O3 and O5 have 2 Ge at 1.77 to 1.81 Å (122 to 130° apart) and 1 Mn at 2.35 to 2.41 Å. The shortest Mn–Ge distance is 2.98 Å, Mn–Mn 3.09 Å and Ge–Ge 3.16 Å.", "Formation energy: −1.935 eV per atom, from antiferromagnetic δ-Mn (space group Im-3m, not its usual form), Ge (space group Fd-3m) and O₂ molecules.", "Magnetism: antiferromagnetic, with no net moment. Spins are opposed in all of the Mn1–Mn2 pairs at 3.09 Å and in all at 3.19 Å. The moments within atomic spheres, whose radii are about 0.4 of each atom's shortest bond and so grow with it, are Mn1 ±4.14, Mn2 ±4.10 μB.", "This is the lowest state found from 85 collinear starts. On the structure relaxed from parallel spins, rougher runs with fewer k-points give the states these energies in meV per Mn, by the share of pairs that are opposed: this order (all of Mn1–Mn2 at 3.13 Å, all of Mn1–Mn1 at 3.25 Å, all of Mn2–Mn2 at 4.99 Å, none of Mn1–Mn2 at 5.03 Å and all at 5.05 Å), −14.6; all of Mn1–Mn2 at 3.13 Å, all of Mn1–Mn1 at 3.25 Å, all of Mn2–Mn2 at 4.99 Å, none of Mn1–Mn2 at 5.03 Å and none at 5.05 Å, −14.5; all of Mn1–Mn2 at 3.13 Å, 3/4 of Mn1–Mn1 at 3.25 Å, 3/4 of Mn2–Mn2 at 4.99 Å, 1/4 of Mn1–Mn2 at 5.03 Å and 3/4 at 5.05 Å, −13.9; parallel, 0. With each relaxed and with the full k-points, this state lies 15.8 meV per Mn below parallel spins. The list leaves out further states, from −13.9 up.", "Band gap (r²SCAN+D4): 1.15 eV, indirect, from the zone-boundary point k = (0.5, 0, 0) to Γ. The least direct gap is 1.19 eV, at Γ. Here k is in the reciprocal axes of the conventional cell."]}, "run_times": {"this_calculation": ["The learned potential PET-OMat, first guess at the structure, which DFT may not use (80 atoms): 13 s on 4 vCPUs (AMD EPYC).", "r²SCAN+D4 single point, 93 runs (spin-polarised): from 17 s to 3.9 min (both of those: 80 atoms, 12 k-points, light settings) on 16 vCPUs, summing to 2.0 h.", "r²SCAN+D4 relaxation, 4 runs (80 atoms, spin-polarised): from 96 s (24 k-points, 6 steps) to 3.1 min (12 k-points, 5 steps) on 16 vCPUs, summing to 8.9 min.", "r²SCAN+D4 single point with band energies, 2 runs (80 atoms, 40 k-points, spin-polarised): 2.1 min (bands at 9 k-points) and 3.9 min (bands at 23 k-points) on 16 vCPUs.", "Together these used 36 vCPU-hours."]}}